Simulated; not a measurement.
{"formula": "V2O3", "space_group": "P-1", "property": "orbital make-up of the electronic states", "method": {"name": "r²SCAN+U (U = 1 eV on V), with Löwdin's projections of the states", "program": "our DFT code", "known_error": "In our tests on eleven compounds of Cr to Ni, VASP's U, which acts on other orbitals than our DFT code's, gave the d states 1 to 9 points more of the valence edge, in one made the lowest empty state another band's, and moved the d states' centre up by up to 0.4 eV and the anion's p down by up to 0.6 in the five where those were compared, while another choice of orbitals often changes a share by 10 to 60% of itself."}, "notes": ["Our DFT code projects the states on free atoms' orbitals, made orthogonal by Löwdin's method, and our own script averages over energy, so counts and shares are approximate.", "A shell's centre is the mean energy of the middle 80% of its filled states, over all its element's atoms, and its marks are the means around their 10% and 90% points. Its count includes its share of the bonds, so a formally empty shell has one too.", "What a shell has below the lowest energy that is counted, as in the 2s bands of N, O and F, is left out, so its count can be short.", "Energies are from the valence-band top, and states are counted down to −12 eV. A shell may have gaps between its marks, so its centre is a mean and needn't be a level. Weight in a distant band can pull a mark far out, and the centre too.", "The U lowers the filled states of the shell that it acts on and raises the empty ones, so these figures depend on its size.", "The shares of the highest filled and the lowest empty state are means over any states that are degenerate with them. Those within 0.3 eV can differ, since a flatter band nearby can outweigh that state.", "The rest of the states lies in shells that aren't named, such as most elements' outer s, or in no orbital, as between the atoms. Most metals' empty p shells aren't projected on, so their neighbours' counts and shares take in part of that weight.", "The remaining notes are on the crystal's structure and ground state.", "In our tests on oxides, the gap in r²SCAN with a U missed measured ones by 0.5 eV on average, and was about as often too wide as too narrow.", "r²SCAN+U can choose the wrong magnetic order, or give one to a crystal that really has none.", "With a U, an order of the d orbitals can distort a crystal far more than it really does."], "caution": "The crystal's structure or ground state is in some doubt; see the notes after the results.", "structure": {"cell": {"a": 5.074, "b": 5.084, "c": 5.579, "alpha": 90.75, "beta": 116.88, "gamma": 119.15}, "sites": [["V", "1a", 0, 0, 0], ["V", "1g", 0, 0.5, 0.5], ["V", "2i", 0.3848, 0.1937, 0.5726], ["O", "2i", 0.1048, 0.8895, 0.7237], ["O", "2i", 0.1737, 0.7894, 0.275], ["O", "2i", 0.4922, 0.6044, 0.7204]], "relaxed_in": "r²SCAN+U (U = 1 eV on V)", "starting_structure": "a calculated one from the Alexandria database"}, "values": {"filled_shells": {"V 3d": {"electrons_per_atom": 3.1, "centre_eV": -2.5, "lower_mark_eV": -6.1, "upper_mark_eV": -0.2}, "O 2p": {"electrons_per_atom": 5.0, "centre_eV": -4.59, "lower_mark_eV": -6.4, "upper_mark_eV": -2.7}}, "shares_within_0.3_eV_of_the_valence_band_top_percent": {"V 3d": 76, "O 2p": 22, "the rest": 2}, "shares_within_0.3_eV_of_the_conduction_band_bottom_percent": {"V 3d": 86, "O 2p": 12, "the rest": 2}, "shares_of_the_highest_filled_state_percent": {"V 3d": 71, "O 2p": 27, "the rest": 2}, "shares_of_the_lowest_empty_state_percent": {"V 3d": 86, "O 2p": 12, "the rest": 2}}, "ground_state": {"method": "r²SCAN+U", "program": "our DFT code", "energy_above_hull_meV_per_atom": 62, "magnetic_order": "antiferromagnetic"}, "notes_on_the_results": {"notes": ["The remaining notes are on the crystal's structure and ground state.", "The crystal's relaxation began in space group R-3 with 10 atoms in the primitive cell, and didn't keep that symmetry.", "The crystal lies 62 meV per atom above another structure of this formula, a measured one (COD 1532125) in space group C2/c.", "Against the structure on which the magnetic orders were first compared, the lowest one's relaxation strains the crystal by up to 1.1% and shifts atoms by up to 0.05 Å.", "The electrons with a U may settle in several states, and this is the lowest that a search found in this cell."]}, "run_times": {"this_property": ["Our DFT code, r²SCAN+U single point with density of states (20 atoms, 144 k-points, 880-point k-mesh for the density of states, spin-polarised): 2.6 min on 16 vCPUs (AMD EPYC)."]}}